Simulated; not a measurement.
{"step": "Ge• + HCl → Ge–Cl + H", "site": "a dangling bond on Ge, backed by two Ge and one Si", "place": "0.5 Å into the Si₀.₂₅Ge₀.₇₅ from interface 2, relaxed Si₀.₂₅Ge₀.₇₅(001) under SiO₂", "stack": "SiO₂ on relaxed Si₀.₂₅Ge₀.₇₅(001)", "series": ["a molecule that passivates one dangling bond and frees an H atom (at H112, a dangling bond on Ge, backed by two Ge and one Si) in a stack of SiO₂ on relaxed Si₀.₂₅Ge₀.₇₅(001), by the molecule", "the step X• + HCl → X–Cl + H (X is the site's own atom), at the dangling bonds in a stack of SiO₂ on relaxed Si₀.₂₅Ge₀.₇₅(001)", "X• + HCl → X–Cl + H (X is the site's own atom), at the dangling bond that H112 leaves in a stack of SiO₂ on relaxed Si₀.₇₅Ge₀.₂₅(001), and in stacks of the same bonding, by the channel's share of Ge"], "model": "The clean cell has 212 atoms and is 11.2 × 11.2 Å in the plane. It repeats 18 Å of Si₀.₂₅Ge₀.₇₅ and 12 Å of amorphous SiO₂, with no vacuum. In the plane the Si₀.₂₅Ge₀.₇₅ has r²SCAN's lattice constant (a = 5.611 Å). The alloy is ordered, but its atoms that bond to the film's anions are all Si, and those that bear H are Ge. Its band edges are those of a 16-atom cell of another order, which in r²SCAN lay within 0.06 eV (about 10% of the gap) of the mean of six random 64-atom ones. The film is one small, fully bonded network of about 2.2 g/cm³, which stands in for the glass. The channel's atoms with one, two and three bonds to O number 5, 2 and 1 at interface 1, and 4, 3 and 2 at interface 2. The cell has the bonds of a model of SiO₂ on relaxed Si₀.₅Ge₀.₅(001). That is one of 48 networks that were annealed by switching bonds under a model of springs, with four H atoms on chosen sorts of site. The learned potential PET-MAD relaxed the lowest, and r²SCAN chose among eight for a low energy, a clean gap, a small field in the channel and a usual density. The cell was aged until 47 anneals and pushes with PET-MAD proposed nothing that r²SCAN put 0.01 eV lower. r²SCAN then relaxed its atoms and its period. A real interface has many local structures, and this is only one. The alloy's order has two planes of pure Ge and two of half Ge in turn, which a trend with depth will follow.", "method": "Plane-wave PAW DFT in our DFT code, with waves that fade out about a cutoff of 510 eV and end at 561, the one k-point (¼, ¼, ¼) and 0.01 eV of Gaussian smearing. A model of springs sketched routes for this step, with its possible partners and the sides from which they meet. A learned potential followed those, and proposed 4 routes. The meta-GGA r²SCAN took a single point at each one's top, and relaxed the ends of each, with all atoms free in a fixed lattice. It ran a climbing-image nudged elastic band of five inner images on 3 of them, and the one with about the lowest top is given, with a preference for the named bonds and for low ends. The screened hybrid HSE06 then relaxed that route's ends and band again. The values in the double range-separated hybrid HISS and the long-range corrected hybrid LC-ωPBE are single points on HSE06's structures. The values in r²SCAN+rVV10 and the GGA RPBE are single points on r²SCAN's structures. The periodic images of each stage's fitted dipole are removed by this study's own model of layered dielectrics. Every functional's start, top and end were solved with a search for lower electronic states. This is one step at one site of one model, and another mechanism can be lower. The energies have no vibrations, tunnelling or temperature.", "known_errors": "Against 10 measured activation energies of H₂'s reaction with dangling bonds and of the H's loss, with zero-point terms, HSE06 was 0.35 eV off on average (16% of their size). That missed our marks, but beat predicting no change between like cases. The others' mean misses were: HISS 0.36 eV (17%), r²SCAN 0.39 eV (18%). At the Si and Ge of a channel, its barriers counted from H₂ in the gas were on average 0.33 eV too low (21%), and its energies to free an H atom 0.48 eV too high (18%). Some of the measured barriers count from H₂ dissolved in the oxide, which could move that first error by 0.1 eV (6%) either way. Those are all in Si, SiGe, SiC or SiO₂, and no other material's, passivant's or step's energy was checked. In 162 cases drawn at random, a wider search from another seed found a top over 0.1 eV lower in r²SCAN for 11, by up to 1.05 eV (65% of its barrier). In 124 cases, VASP's r²SCAN barrier on the same structures differed by 0.01 eV on average (0.9%). A site alone was relaxed once from the clean stack's structure, with no search for lower forms. ", "conventions": "The reaction energy is the end's less the start's. Each is this route's own local minimum, with the reactants or the products side by side, and their lowest form can lie well under it. Atoms keep their numbers in the clean stack, but for added ones and the site's own H, which follow those, and z runs across the layers. Each near atom is given in one periodic image, so a bond may cross the cell's edge. An IAO charge is an atom's charge in our DFT code's intrinsic atomic orbitals.", "bonds_in_HSE06": {"broken": ["Cl213–H214"], "formed": ["Ge5–Cl213"]}, "barrier_eV": {"HSE06": 1.31, "HISS": 1.33, "LC-ωPBE": 1.4, "r²SCAN": 1.23, "r²SCAN+rVV10": 1.21, "RPBE": 1.39}, "reverse_barrier_eV": {"HSE06": 0.11, "HISS": 0.19, "LC-ωPBE": 0.29, "r²SCAN": 0.06, "r²SCAN+rVV10": 0.07, "RPBE": 0.0}, "reaction_energy_eV": {"HSE06": 1.2, "HISS": 1.14, "LC-ωPBE": 1.12, "r²SCAN": 1.16, "r²SCAN+rVV10": 1.14, "RPBE": 1.39}, "eV over the neutral dangling bond alone and HCl in the gas": {"start": {"HSE06": 0.1, "HISS": 0.06, "LC-ωPBE": 0.1, "r²SCAN": -0.09, "r²SCAN+rVV10": -0.36, "RPBE": 0.42}, "top": {"HSE06": 1.41, "HISS": 1.39, "LC-ωPBE": 1.51, "r²SCAN": 1.13, "r²SCAN+rVV10": 0.86, "RPBE": 1.8}, "end": {"HSE06": 1.3, "HISS": 1.2, "LC-ωPBE": 1.22, "r²SCAN": 1.07, "r²SCAN+rVV10": 0.79, "RPBE": 1.8}}, "eV over the neutral passivated site alone and a free H atom": {"start": {"HSE06": -1.1, "HISS": -1.05, "LC-ωPBE": -1.03, "r²SCAN": -1.22, "r²SCAN+rVV10": -1.27, "RPBE": -1.14}, "top": {"HSE06": 0.22, "HISS": 0.28, "LC-ωPBE": 0.37, "r²SCAN": 0.01, "r²SCAN+rVV10": -0.06, "RPBE": 0.25}, "end": {"HSE06": 0.11, "HISS": 0.08, "LC-ωPBE": 0.08, "r²SCAN": -0.05, "r²SCAN+rVV10": -0.13, "RPBE": 0.25}}, "reaction_energy_between_the_separated_parts_eV": {"HSE06": 1.2, "HISS": 1.11, "LC-ωPBE": 1.13, "r²SCAN": 1.12, "r²SCAN+rVV10": 0.92, "RPBE": 1.55}, "agreement_of_the_functionals": {"spread_of_the_barrier": "0.19 eV, or 15% of HSE06's barrier", "all_give_the_reaction_energy_one_sign": true}, "paths": {"HSE06": {"distance_along_it_angstrom": [0.0, 0.92, 1.74, 2.53, 3.37, 3.91, 4.37], "uncorrected_energy_eV": [0.0, 0.06, 0.08, 0.19, 1.32, 1.22, 1.2], "lengths_angstrom": {"Ge5–Cl213": [3.35, 3.41, 3.22, 3.08, 2.25, 2.18, 2.18], "Cl213–H214": [1.29, 1.28, 1.28, 1.28, 1.85, 2.44, 2.69]}}, "r²SCAN": {"distance_along_it_angstrom": [0.0, 0.66, 1.32, 2.06, 2.74, 3.38, 4.21], "uncorrected_energy_eV": [0.0, 0.04, 0.04, 0.12, 0.26, 1.23, 1.16], "lengths_angstrom": {"Ge5–Cl213": [3.37, 3.44, 3.38, 3.18, 2.97, 2.27, 2.2], "Cl213–H214": [1.29, 1.28, 1.29, 1.29, 1.28, 1.89, 2.67]}}}, "hydrogen's_vibrations_in_r²SCAN": {"moving_atoms_with_all_others_held": ["H214"], "harmonic_modes_per_cm": {"start": [320, 387, 2807], "top": ["392i", 181, 382], "end": [244, 269, 427]}, "zero_point_energy_to_add_eV": {"barrier": {"H": -0.183, "D": -0.129}, "reverse_barrier": {"H": -0.023, "D": -0.017}, "reaction_energy": {"H": -0.16, "D": -0.113}}}, "rates": {"about": "Estimates as (kT/h) exp(−barrier/kT), with any zero-point term above, and with no entropy or tunnelling. They are for atoms that already lie as at that end, so the supply of a reactant isn't in them. A barrier under 0.15 eV has none, nor has a path with no top between its ends, or an end that is held or that lies over a dip. The isotope ratio is from the harmonic partition functions of the modes above. An error of 0.1 eV is a factor of 18 at 125 °C, and of 6 at 400 °C.", "forward at 125 °C": {"log10_per_second": {"HSE06": -1.3, "HISS": -1.6, "LC-ωPBE": -2.5, "r²SCAN": -0.3, "r²SCAN+rVV10": -0.1, "RPBE": -2.4}, "spread_in_decades": 2.4, "rate_over_that_with_D_for_every_moving_H": 4.5}, "forward at 400 °C": {"log10_per_second": {"HSE06": 4.7, "HISS": 4.6, "LC-ωPBE": 4.0, "r²SCAN": 5.3, "r²SCAN+rVV10": 5.5, "RPBE": 4.1}, "spread_in_decades": 1.5, "rate_over_that_with_D_for_every_moving_H": 2.5}, "reverse at 125 °C": {"log10_per_second": {"HISS": 10.8, "LC-ωPBE": 9.5}, "spread_in_decades": 1.3, "rate_over_that_with_D_for_every_moving_H": 1.5}, "reverse at 400 °C": {"log10_per_second": {"HISS": 11.9, "LC-ωPBE": 11.1}, "spread_in_decades": 0.8, "rate_over_that_with_D_for_every_moving_H": 1.4}}, "electrons_in_HSE06": {"gap of Si₀.₂₅Ge₀.₇₅, eV": 0.83, "start": {"iao_charges": {"Cl213": -0.19, "H214": 0.23, "Ge5": -0.07}, "hirshfeld_spins": {"Ge5": 0.55}, "localised orbitals over the valence edge of Si₀.₂₅Ge₀.₇₅": [{"eV": -0.42, "spin": "up", "filling": 1.0, "largest_shares": {"Ge5": 0.23, "Ge13": 0.04, "Ge18": 0.04}}, {"eV": 0.99, "spin": "down", "filling": 0.0, "largest_shares": {"Ge5": 0.38, "Ge13": 0.06}}]}, "top": {"iao_charges": {"Cl213": -0.22, "H214": -0.02, "Ge5": 0.12}, "hirshfeld_spins": {"H214": 0.58, "Ge5": 0.12, "Cl213": 0.12}}, "end": {"iao_charges": {"Cl213": -0.28, "H214": 0.01, "Ge5": 0.18}, "hirshfeld_spins": {"H214": 0.77}, "localised orbitals over the valence edge of Si₀.₂₅Ge₀.₇₅": [{"eV": -3.13, "spin": "up", "filling": 1.0, "largest_shares": {"H214": 0.23}}]}}, "ends_in_HSE06": {"start": [{"atom": "Cl213", "bonds_angstrom": {"H214": 1.285}}, {"atom": "H214", "bonds_angstrom": {"Cl213": 1.285}}, {"atom": "Ge5", "bonds_angstrom": {"Si4": 2.465, "Ge14": 2.465, "Ge13": 2.472}, "bond_angles_degrees": [102.2, 110.0, 112.2]}], "end": [{"atom": "Cl213", "bonds_angstrom": {"Ge5": 2.184}}, {"atom": "H214", "bonds_angstrom": {}}, {"atom": "Ge5", "bonds_angstrom": {"Cl213": 2.184, "Si4": 2.443, "Ge14": 2.469, "Ge13": 2.512}, "bond_angles_degrees": [97.1, 101.8, 106.8, 112.9, 114.5, 124.4]}]}, "near_atoms_in_HSE06_angstrom": {"start": {"H214": [0.21, -1.73, 0.55], "Cl213": [-0.38, -0.59, 0.55], "O147": [1.93, -1.24, -1.59], "O161": [-1.21, 2.31, 1.13], "O192": [-0.2, -0.46, -2.91], "Si142": [1.4, -0.49, -2.92], "O175": [2.96, 1.08, 0.91], "O206": [-1.38, 1.94, -2.44], "O148": [1.23, 3.1, 0.74], "Si126": [0.08, 2.96, 1.86], "O204": [1.91, 1.02, -2.88], "O170": [1.62, -3.29, 0.14], "O157": [0.66, 2.0, 3.04], "Si116": [2.29, -2.77, -1.25], "Si131": [2.74, 2.6, 0.38], "O187": [-3.24, -2.11, -1.28], "Ge5": [-1.25, -0.64, 3.78], "O191": [-2.95, -2.54, 1.44], "O176": [0.8, 3.39, -2.4], "Si130": [2.17, 2.55, -2.58], "O207": [1.51, -3.29, 2.71], "Si136": [2.33, -3.91, 1.47], "Si4": [-2.88, -2.34, 3.07], "Ge14": [0.42, -1.66, 5.3], "Ge13": [-2.26, 1.09, 5.22], "O111": [-2.53, -3.79, 3.73], "O110": [-4.34, -1.97, 3.72], "Ge18": [-3.76, -0.26, 6.6]}, "top, those over 0.1 Å from the start": {"H214": [0.0, 0.0, 0.0], "Cl213": [-0.33, -0.49, 1.75], "O161": [-1.19, 2.43, 1.09], "Ge5": [-1.25, -0.78, 3.79]}, "end, those over 0.1 Å from the start": {"H214": [0.29, 0.77, -0.43], "Cl213": [-0.27, -0.55, 1.85], "O147": [1.83, -1.25, -1.52], "O161": [-1.19, 2.42, 1.11], "Ge5": [-1.25, -0.8, 3.79]}}, "other_routes_in_r²SCAN": ["Its top lies 0.54 eV under the given one's, and in it Ge5–Ge13 also breaks.", "Its top lies 0.09 eV over the given one's."], "run_times": ["r²SCAN relaxation in our DFT code (212 atoms): 55 s on 16 vCPUs (AMD EPYC).", "r²SCAN single point with a search for lower states in our DFT code, 6 runs (211 to 213 atoms): 140 to 618 s each on 16 vCPUs (AMD EPYC, AMD EPYC 9755, Intel Xeon).", "sketches of the reaction's routes from a model of springs: 5 s on 2 vCPUs (AMD EPYC).", "searches for saddles and their ends with a learned potential, and not DFT (213 atoms): 71 s on one shared H100.", "r²SCAN single point in our DFT code, 4 runs (213 atoms): 104 to 477 s each on 16 vCPUs (AMD EPYC, Intel Xeon).", "r²SCAN relaxation of a reaction's end in our DFT code, 10 runs (211 to 213 atoms): 91 to 951 s each on 16 vCPUs (AMD EPYC, Intel Xeon).", "r²SCAN elastic band in our DFT code, 3 runs (213 atoms): 1,364 to 2,323 s each on 32 vCPUs (AMD EPYC, Intel Xeon).", "HSE06 relaxation in our DFT code (212 atoms): 328 s on 16 vCPUs (AMD EPYC).", "HSE06 single point with a search for lower states in our DFT code, 2 runs (211 to 212 atoms): 35 to 38 s each on one H200.", "HSE06 relaxation of a reaction's end in our DFT code, 2 runs (213 atoms): 278 to 285 s each on 32 vCPUs (AMD EPYC).", "HSE06 elastic band in our DFT code (213 atoms): 9,608 s on 32 vCPUs (Intel Xeon).", "HSE06 single point with a search for lower states in our DFT code, 4 runs (212 to 213 atoms): 38 to 43 s each on one H100.", "HSE06 relaxation of a reaction's end in our DFT code (211 atoms): 23 s on one H200.", "HSE06 relaxation of a reaction's end in our DFT code (212 atoms): 17 s on one H100.", "HISS single point with a search for lower states in our DFT code, 5 runs (212 to 213 atoms): 53 to 64 s each on one H100.", "HISS single point with a search for lower states in our DFT code (211 atoms): 63 s on one H200.", "RPBE single point with a search for lower states in our DFT code, 6 runs (211 to 213 atoms): 89 to 421 s each on 16 vCPUs (AMD EPYC, AMD EPYC 9755, Intel Xeon).", "r²SCAN+rVV10 single point with a search for lower states in our DFT code, 6 runs (211 to 213 atoms): 110 to 280 s each on 16 vCPUs (AMD EPYC, Intel Xeon, Intel Xeon 6975P-C).", "LC-ωPBE single point with a search for lower states in our DFT code, 4 runs (212 to 213 atoms): 75 to 87 s each on one H100.", "LC-ωPBE single point with a search for lower states in our DFT code, 2 runs (211 to 212 atoms): 75 to 84 s each on one H200.", "r²SCAN displacements of hydrogen in our DFT code, 3 runs (213 atoms): 439 to 1,073 s each on 16 vCPUs (AMD EPYC, AMD EPYC 9755)."]}